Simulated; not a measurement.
{"fragment": "CHOH", "formula": "CH2O", "covered_by": "O*, 6 in the cell, or 5.9 a nm²", "face": "Ru(0001)", "about": "Part of a network of reactions for the thermal atomic layer deposition of Ru on itself. The slab was cut from the crystal at rev-vdW-DF2's lattice (a = 2.711, c = 4.276 Å), and is 6.4 Å thick, with its lowest 50% of atoms held. In rev-vdW-DF2's tests of this slab with Cl, CO and an adatom, a finer k-mesh than the energies' moved an energy of adsorption by up to 0.01 eV (0.5%), a wider cell (where the site was the same) by 0.01 eV (0.6%), and more held layers by 0.07 eV (3.3%), where the percentages are of those energies' mean size.", "method": "Plane-wave PAW DFT in our DFT code. rev-vdW-DF2 made the structures and vibrations, from starts that learned potentials proposed, and r²SCAN+rVV10, optB88-vdW and RPBE are single points on those structures. optB88-vdW is close kin to rev-vdW-DF2, so their agreement shows little. RPBE has no dispersion, so it binds large fragments too weakly, to the slab and to each other. A star marks what is adsorbed. Energies are electronic, with no zero-point energy unless they say so. PET-MAD ran with D3 dispersion. The slab is Ru64, with its lowest 32 atoms held, in a cell of 1.02 nm² by 22.5 Å, with a dipole correction. Its k-mesh is 2×2 shifted for structures and 3×3 shifted for energies, which are extrapolated from a Gaussian smearing of 0.2 eV. Each energy had a search for lower electronic states. rev-vdW-DF2's also tested for a magnet, and the other methods have spin only where it found one. In a bond or a structure the slab's atoms are marked (s) and the layer's (l), and z is from the slab's highest atom under the layer alone. Atoms count as bonded within 1.22 times the sum of their covalent radii plus 0.1 Å, and hollows of different stacking aren't told apart. Wavenumbers are with the slab held still, so by the reduced mass the stretch of a bond to one of its atoms is too low, by up to about half where that atom is much the lighter. The layer is held still too, so the stretch of a heavy atom's bond to one of its light atoms can be several times too low. The layer's copies are spectators, and whatever the equation names is added to them. Every structure has that same count, which stay whole on the slab but are arranged anew, and its energy is taken against the layer alone, as its own search arranged it, which needn't be the lowest way. What is added can squeeze the spectators into the rest of a small cell, which can cost more than on a wide face at this coverage. Only a metal atom that is added, bare or in a complex, may bond to spectators, and not if one of its ligands is their like. Any other bond to one counts as another species, and so as another step. Whether such a layer would form, or last at a process's temperature, isn't tested here.", "the_layer_alone_in_rev-vdW-DF2": {"copies_by_their_bonds": {"O to 3 Ru": 6}}, "known_errors": ["Against 9 binding energies of H, O and small molecules on Ru, Rh and Ir, derived from measurements, the mean absolute error was 0.33 eV (29% of the mean size) in rev-vdW-DF2, 0.49 (43%) in r²SCAN+rVV10, 0.33 (29%) in optB88-vdW and 0.29 (25%) in RPBE. In rev-vdW-DF2, all of them were too strong. RPBE's error is mostly that of NH₃ and two alkanes, which it binds too weakly or not at all. In rev-vdW-DF2, 7 differences between them of over 0.2 eV (0.61 on average) were 25% off, and 100% had the right sign. So rev-vdW-DF2 missed our pass mark (0.2 eV and 25%, with differences under 50% off and 85% right in sign). Trends between faces are barely tested. No measured case had a halogen, a precursor or a large ligand, or was on Mo or a compound.", "That check is of clean faces. Among spectators only two values were checked, water's binding among O on Ru and CO's barrier to burning among O on Rh (with 0.44 of a layer, against the measured 0.5), and the mean absolute error was 0.18 eV (20% of the mean size) in rev-vdW-DF2, 0.33 (37%) in r²SCAN+rVV10, 0.18 (21%) in optB88-vdW and 0.27 (30%) in RPBE. These are too few for a pass.", "A lower arrangement may exist. A fragment that is no step's reactant has seldom had such a start.", "Of 161 random states and tops on covered faces, a search twice as long from another seed found one lower by over 0.1 eV for 29 (18%), by 1.12 eV at most, and only a higher one for 25. It found one for 1 of the 2 that had none.", "In 14 random cases with no spin in the narrower cells, VASP's r²SCAN+rVV10 gave the saddles' heights over their two ends within 0.008 eV of this program's on average (1.0% of their mean size), and 0.04 eV at worst."], "search": "The learned potential PET-MAD relaxed 72 starts, and then 32 changes to the lowest. Some were set aside, as it bonded to a spectator (4 starts). Another learned potential relaxed the lowest again. DFT relaxed 5 of the proposed structures.", "reaction": "CH4(g) + H2O(g) → CHOH* + 2 H2(g)", "its_energy_eV": {"covered": {"rev-vdW-DF2": 1.18, "r²SCAN+rVV10": 1.22, "optB88-vdW": 1.2, "RPBE": 2.09, "range": "0.91 eV, 64% of their mean size (0.04 eV without RPBE)", "signs": "agree"}, "clean": {"rev-vdW-DF2": 1.15, "r²SCAN+rVV10": 1.19, "optB88-vdW": 1.17, "RPBE": 1.98}}, "rise_from_the_clean_face_eV": {"rev-vdW-DF2": 0.03, "r²SCAN+rVV10": 0.03, "optB88-vdW": 0.03, "RPBE": 0.11, "range": "0.08 eV, of values near zero (0.00 eV without RPBE)", "signs": "too near zero to tell"}, "in_rev-vdW-DF2": {"bonded": "C to 2 Ru; O to 1 Ru", "bonded_on_the_clean_face": "C to 2 Ru; O to 1 Ru", "bonds_to_the_slab_Å": {"C1–Ru(s)": [2.04, 2.06], "O3–Ru(s)": [2.24]}, "own_bonds_Å": {"C1–H2": 1.1, "C1–O3": 1.45, "O3–H4": 0.98}, "bader_charge_e": -0.25, "bader_charges_e": {"C1": 0.12, "H2": 0.07, "O3": -1.02, "H4": 0.58}, "work_function_eV": {"the_layer_alone": 5.8, "with_it": 5.3}, "wavenumbers_cm-1": "194 197 340 455 547 579 722 846 1114 1234 2967 3508", "to_the_nearest_spectators_Å": ["C1–O(l) 2.77", "C1–O(l) 2.81", "O3–O(l) 3.97"], "structure_Å": "C1 0.00 0.00 1.57; H2 0.03 -0.65 2.46; O3 0.00 1.39 1.99; H4 0.84 1.58 2.46; Ru(s) -1.31 -0.28 0.03; Ru(s) 1.30 -0.30 0.01; Ru(s) -0.02 2.12 -0.13; O(l) 2.67 0.64 1.17; O(l) -2.71 0.61 1.16; O(l) 0.08 5.26 1.12"}, "doubts": ["Some of these results are doubtful; see the notes after them."], "notes_on_the_results": {"doubts": ["In rev-vdW-DF2 1 of 4 starts of CHOH* on the clean face didn't stay as they were. The lowest of those became COH* + H*, 0.90 eV below the given state, which may be short-lived."]}, "run_times": ["a search for a fragment's layers with the learned potential PET-MAD (82 atoms): 707 s on 16 vCPUs (AMD EPYC).", "anneals by molecular dynamics, and relaxations with a learned potential, and not DFT (70 atoms): 83 s on one shared H100.", "relaxations with a learned potential, and not DFT, 2 runs (70 to 74 atoms): 1 to 2 s each on one shared H100.", "rev-vdW-DF2 relaxation of a slab in our DFT code, 9 runs (70 to 74 atoms): 28 to 197 s each on 16 vCPUs (AMD EPYC, Intel Xeon).", "rev-vdW-DF2 single point on a slab in our DFT code, with a search for lower electronic states, 4 runs (70 to 74 atoms): 16 to 889 s each on 16 vCPUs (AMD EPYC, Intel Xeon).", "a search for a fragment's poses with the learned potential PET-MAD (68 atoms): 105 s on 16 vCPUs (AMD EPYC).", "a search for a fragment's poses among spectators with the learned potential PET-MAD (74 atoms): 246 s on 16 vCPUs (Intel Xeon).", "r²SCAN+rVV10 single point on a slab in our DFT code, with a search for lower electronic states, 2 runs (70 to 74 atoms): 106 to 219 s each on 16 vCPUs (AMD EPYC, Intel Xeon).", "optB88-vdW single point on a slab in our DFT code, with a search for lower electronic states, 2 runs (70 to 74 atoms): 38 to 59 s each on 16 vCPUs (AMD EPYC).", "RPBE single point on a slab in our DFT code, with a search for lower electronic states, 2 runs (70 to 74 atoms): 28 to 103 s each on 16 vCPUs (AMD EPYC, Intel Xeon).", "rev-vdW-DF2 force constants of an adsorbate by finite differences in our DFT code (74 atoms): 261 s on 16 vCPUs (AMD EPYC)."]}